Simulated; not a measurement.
{"material": "amorphous Zn₆₆Si₂₅W₉ oxide", "family": "amorphous oxide semiconductors", "design": {"base": "Zn", "second": "W", "second_percent": 9, "third": "Si", "third_percent": 25, "fourth": null, "fourth_percent": 0}, "nominal_atomic_percent": {"O": 58.85, "Si": 10.29, "W": 3.7, "Zn": 27.16}, "method": "One cell of this glass, which learned potentials quenched from the melt and DFT then relaxed. One cell's values scatter about the glass's. Springs kept the hot anions from pairing. So fast a quench leaves more disorder than a real glass has, and the composition may really crystallise or unmix. VASP then calculated the cells in r²SCAN+rVV10 at one k-point, without spin. A cell counts as relaxed if no force is over 0.15 eV/Å. A learned potential proposes how the ions follow a strain or a field, and directions in which it slides are pinned. That can leave one cell's modulus a fifth too high. The moduli are Voigt's averages, an upper bound. Neighbours are counted within 1.32 times the cation's usual distance to its three nearest anions, and their means are over the cations. The mean bond length averages each kind of bond's median. The formation energy is from the elements' crystals and molecules, whose runs had their own cutoff and k-meshes, with no correction. The electrons' responses are plain r²SCAN's. The spectrum is of independent electrons on a finer mesh, with the empty bands raised by HSE06's shift. Tauc's line is fitted where α is 30,000 to 200,000 per cm, and no gap is given where it ends well below the cells' lowest transitions. The index is at 633 nm, from ε∞ in a finite field, with that spectrum's dispersion.", "check_against_measurements": {"summary": "Against measurements on dense films and bulk glasses of oxides and oxynitrides, this method's mean error, and its root-mean-square error in a change, were: density 1% low and 5% (45 cases); Young's modulus 18% low and 21% (29 cases); index 1% high and 3% (34 cases); dielectric constant κ 3% low and 37% (76 cases); Tauc gap 13% low and 23% (31 cases, and 1 with no value). Over amorphous materials of all sorts, they were 1% high and 2% for 50 bond lengths, and 1% high and 13% for 53 coordination numbers. No formation energy or thermal conductivity was compared.", "properties": {"density": {"bar": "met", "least_change_taken_as_resolved": "12%"}, "Young's modulus": {"bar": "missed, with an error in a change of 21% (23% among films), against a bar of 11% and 64% for predicting no change", "least_change_taken_as_resolved": "26%"}, "refractive index": {"bar": "missed, with an error in a change of 4.1% among films, against a bar of 3.5% and 19% for predicting no change", "least_change_taken_as_resolved": "7%"}, "dielectric constant κ": {"bar": "missed, with an error in a change of 37% (45% among films), against a bar of 15% and 90% for predicting no change", "least_change_taken_as_resolved": "57%"}, "mean bond length": {"bar": "missed, with an error in a change of 2.7% among films, against a bar of 2% and 22% for predicting no change", "least_change_taken_as_resolved": "4%"}, "mean coordination number": {"bar": "missed, with an error in a change of 13% (15% among films), against a bar of 10% and 69% for predicting no change", "least_change_taken_as_resolved": "17%"}}}, "atoms_in_the_cell": {"O": 59, "Si": 10, "W": 4, "Zn": 27}, "density_g_per_cm3": 4.586, "youngs_modulus_gpa": 60.251, "mean_coordination": 4.22, "mean_bond_length_angstrom": 1.888, "formation_energy_ev_per_atom": -2.076, "static_dielectric_constant": 8.829, "refractive_index": 1.777, "bulk_modulus_gpa": 48.445, "shear_modulus_gpa": 23.304, "electronic_dielectric_constant": 3.061, "hse06_gap_between_levels_at_gamma_ev": 3.706, "failures": [], "structure_from_the_learned_potential": {"cubic_cell_side_angstrom": 11.139, "positions_angstrom": {"O": [[5.719, 2.542, 8.454], [7.562, 9.554, 2.931], [10.875, 3.068, 1.944], [9.866, 4.405, 4.737], [7.071, 0.196, 9.452], [6.989, 0.672, 1.239], [0.546, 1.717, 8.266], [1.743, 7.919, 1.888], [8.883, 2.05, 6.299], [7.343, 2.513, 10.94], [10.359, 4.835, 10.035], [9.557, 6.629, 8.44], [2.63, 10.969, 4.951], [6.192, 5.617, 1.459], [3.808, 10.62, 2.242], [6.021, 2.902, 2.266], [5.193, 8.702, 4.617], [7.744, 6.492, 3.576], [2.19, 2.097, 2.737], [8.954, 8.225, 5.261], [8.623, 4.579, 1.92], [0.491, 5.714, 1.395], [9.158, 10.773, 5.535], [8.9, 3.958, 7.948], [7.169, 3.431, 4.497], [2.028, 9.166, 6.851], [2.258, 3.324, 9.495], [4.655, 4.971, 9.535], [3.898, 7.59, 0.14], [3.451, 4.11, 7.02], [11.09, 7.962, 0.002], [10.39, 9.083, 7.259], [4.554, 10.345, 10.41], [9.021, 10.109, 0.203], [0.006, 1.493, 5.257], [10.288, 7.802, 2.542], [4.55, 3.621, 4.168], [8.242, 6.987, 0.954], [1.514, 4.48, 4.362], [1.042, 10.699, 9.695], [6.448, 8.154, 10.132], [6.237, 4.915, 7.06], [0.417, 4.191, 6.768], [4.084, 6.519, 3.331], [3.72, 6.638, 5.849], [3.186, 4.658, 1.416], [0.538, 10.662, 1.667], [9.538, 1.383, 10.187], [0.081, 6.465, 5.39], [1.357, 6.499, 8.304], [3.332, 0.93, 8.655], [4.749, 2.018, 0.171], [0.265, 9.576, 4.905], [4.145, 8.19, 8.489], [8.961, 1.395, 3.641], [2.619, 8.492, 4.355], [5.794, 1.07, 4.145], [7.657, 5.123, 9.729], [1.919, 1.487, 0.122]], "Si": [[0.212, 4.835, 5.284], [6.212, 2.109, 0.895], [0.287, 7.316, 1.508], [7.696, 5.905, 2.061], [5.875, 2.695, 3.944], [9.116, 5.211, 9.024], [3.985, 7.596, 4.539], [9.961, 9.396, 5.704], [1.851, 9.579, 5.29], [9.574, 1.152, 5.139]], "W": [[4.734, 8.602, 10.098], [8.182, 0.489, 10.793], [1.824, 1.373, 9.456], [4.982, 4.152, 7.981]], "Zn": [[7.429, 0.217, 3.285], [11.093, 9.932, 0.026], [0.741, 9.875, 8.078], [10.207, 4.465, 0.769], [9.674, 6.804, 4.121], [7.503, 3.194, 9.158], [8.702, 8.712, 1.698], [4.502, 10.619, 4.025], [6.829, 6.417, 10.824], [9.246, 3.282, 3.2], [2.807, 7.418, 7.374], [2.162, 9.75, 2.135], [1.619, 1.355, 4.346], [3.104, 6.623, 1.611], [7.128, 8.273, 4.268], [3.317, 4.818, 5.094], [3.477, 3.907, 10.868], [0.104, 6.643, 9.802], [8.19, 3.884, 5.996], [1.684, 4.57, 8.151], [10.822, 7.128, 7.122], [10.434, 2.666, 7.246], [0.478, 1.378, 1.712], [1.507, 3.993, 2.404], [5.104, 0.858, 9.536], [3.389, 1.171, 1.517], [4.838, 4.797, 2.535]]}}, "structure_relaxed_by_dft": {"cubic_cell_side_angstrom": 11.049, "positions_angstrom": {"O": [[5.822, 2.501, 8.384], [7.504, 9.421, 2.832], [10.803, 3.064, 1.956], [9.871, 4.543, 4.639], [6.656, 10.867, 9.442], [6.786, 0.529, 1.139], [0.438, 1.861, 8.341], [1.705, 7.852, 2.018], [8.736, 2.064, 6.196], [7.34, 2.382, 10.861], [10.31, 4.74, 9.918], [9.475, 6.664, 8.487], [2.621, 10.916, 5.025], [6.101, 5.508, 1.361], [3.815, 10.54, 2.32], [5.945, 2.805, 2.239], [5.194, 8.676, 4.669], [7.613, 6.403, 3.474], [2.214, 2.089, 2.79], [8.864, 8.094, 5.221], [8.523, 4.491, 1.835], [0.514, 5.682, 1.286], [8.998, 10.659, 5.434], [8.975, 4.037, 7.733], [7.23, 3.444, 4.339], [1.959, 9.099, 6.89], [2.292, 3.359, 9.506], [4.798, 5.004, 9.496], [3.45, 7.428, 10.95], [3.584, 4.04, 7.062], [11.015, 7.962, 0.047], [10.227, 9.059, 7.227], [4.164, 10.24, 10.401], [8.995, 10.137, 0.125], [11.016, 1.467, 5.279], [10.138, 7.67, 2.539], [4.601, 3.598, 4.211], [8.177, 6.859, 0.816], [1.602, 4.559, 4.269], [0.983, 10.703, 9.652], [6.197, 8.083, 10.377], [6.341, 4.874, 6.897], [0.583, 4.137, 6.639], [4.141, 6.573, 3.268], [3.74, 6.567, 5.828], [3.203, 4.622, 1.443], [0.529, 10.567, 1.801], [8.957, 1.296, 9.395], [0.208, 6.521, 5.43], [1.379, 6.457, 8.304], [3.226, 0.979, 8.486], [4.69, 2.033, 0.107], [0.251, 9.525, 4.9], [4.253, 8.19, 8.314], [8.927, 1.36, 3.534], [2.623, 8.451, 4.401], [5.838, 1.046, 4.178], [7.596, 4.933, 9.567], [1.877, 1.495, 0.187]], "Si": [[0.328, 4.91, 5.228], [6.141, 2.032, 0.866], [0.277, 7.27, 1.533], [7.603, 5.824, 1.954], [5.902, 2.661, 3.915], [9.07, 5.18, 8.926], [3.998, 7.56, 4.54], [9.836, 9.305, 5.653], [1.827, 9.523, 5.329], [9.435, 1.127, 5.072]], "W": [[4.509, 8.523, 10.035], [7.918, 0.392, 10.526], [1.786, 1.458, 9.421], [5.15, 4.139, 7.952]], "Zn": [[7.406, 0.169, 3.165], [0.025, 9.916, 0.101], [0.64, 9.866, 8.058], [10.117, 4.415, 0.74], [9.557, 6.639, 4.096], [7.777, 2.899, 8.943], [8.593, 8.586, 1.559], [4.507, 10.569, 4.108], [6.688, 6.242, 10.606], [9.145, 3.295, 3.201], [2.807, 7.366, 7.35], [2.164, 9.663, 2.268], [1.62, 1.383, 4.399], [3.056, 6.576, 1.602], [7.068, 8.185, 4.207], [3.349, 4.735, 5.148], [3.604, 3.935, 10.799], [0.166, 6.567, 9.83], [8.075, 3.963, 5.939], [1.72, 4.541, 8.123], [10.73, 7.108, 7.143], [10.401, 2.666, 7.04], [0.478, 1.365, 1.806], [1.528, 3.97, 2.353], [4.894, 0.788, 9.442], [3.356, 1.138, 1.526], [4.822, 4.796, 2.591]]}}, "run_times": ["melt and quench on the learned potential PET-MAD-S 1.6 (with VASP's single points, to correct its pressure), 6 runs (99 to 102 atoms): 1,779 to 3,825 s each on 16 vCPUs (AMD EPYC, Intel Xeon).", "r²SCAN+rVV10 relaxation in VASP, 6 runs (99 to 102 atoms): 802 to 5,619 s each on 16 vCPUs (AMD EPYC, Intel Xeon).", "r²SCAN response to a field in VASP, 4 runs (99 to 100 atoms): 3,057 to 4,876 s each on 16 vCPUs (AMD EPYC).", "r²SCAN+rVV10 force constants in VASP, 4 runs (99 to 100 atoms): 1,107 to 1,481 s each on 16 vCPUs (AMD EPYC).", "r²SCAN+rVV10 elastic constants in VASP, 6 runs (99 to 102 atoms): 1,733 to 2,941 s each on 16 vCPUs (AMD EPYC).", "HSE06 levels in VASP, 4 runs (99 to 100 atoms): 204 to 472 s each on 16 vCPUs (AMD EPYC, Intel Xeon).", "r²SCAN optical spectrum in VASP, 4 runs (99 to 100 atoms): 972 to 1,778 s each on 16 vCPUs (AMD EPYC, Intel Xeon).", "r²SCAN response to a field in VASP (again, by damped steps, as the Born charges had missed their sum rule) (100 atoms): 4,280 s on 16 vCPUs (AMD EPYC)."]}